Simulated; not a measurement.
{"formula": "CaGdO2", "space_group": "R-3m", "property": "magnetic ordering temperature, exchange couplings and magnons", "method": {"name": "r²SCAN linear response, with a classical Monte Carlo", "program": "The DFT code and UppASD 6.0.2", "known_error": "Our tests had too few crystals with such spins to give its error, but a weak ferromagnet's temperature can be over ten times too high."}, "notes": ["These values belong to the calculated collinear order, which may well not be the real one, and another order would have others.", "The spins are turned slightly, with all the electrons free to relax, and the energy is mapped on E = −Σ J e·e over pairs of unit vectors, so a positive J favours parallel spins.", "The response is on a k-mesh of 400 points, with 172 empty bands and a smearing of 0.1 eV.", "The model leaves out anisotropy, which can hold a collinear order against a small gain.", "The Curie–Weiss temperature is much rougher than an ordering temperature, and can have the wrong sign where couplings compete.", "A coupling's neighbours are the number of such pairs that an atom of its first site has, on average.", "The remaining notes are on the crystal's structure and ground state.", "Without a U, r²SCAN can turn an insulating oxide or halide with moments into a metal.", "r²SCAN can choose the wrong magnetic order in a metal."], "caution": "Some of these results are doubtful; see the notes after them.", "structure": {"cell": {"a": 3.387, "c": 17.025}, "sites": [["Ca", "3a", 0, 0, 0], ["Gd", "3b", 0, 0, 0.5], ["O", "6c", 0, 0, 0.2521]], "relaxed_in": "r²SCAN", "starting_structure": "a calculated one from the Alexandria database"}, "values": {"neel_temperature_K": null, "mean_field_temperature_K": null, "curie_weiss_temperature_K": -139, "model_keeps_the_order": false, "magnon_bandwidth_meV": null, "mean_spins_with_what_they_induce_μB": {"Gd": 7.24}, "chief_couplings": [{"pair": "Gd–Gd", "distance_Å": 3.39, "neighbours": 2, "spins": "opposed", "J_meV": -8.0}, {"pair": "Gd–Gd", "distance_Å": 3.39, "neighbours": 4, "spins": "half opposed", "J_meV": -2.9}, {"pair": "Gd–Gd", "distance_Å": 5.87, "neighbours": 2, "spins": "opposed", "J_meV": -4.2}, {"pair": "Gd–Gd", "distance_Å": 5.87, "neighbours": 4, "spins": "parallel", "J_meV": -2.8}, {"pair": "Gd–Gd", "distance_Å": 6.0, "neighbours": 2, "spins": "parallel", "J_meV": 0.8}, {"pair": "Gd–Gd", "distance_Å": 6.0, "neighbours": 4, "spins": "half opposed", "J_meV": 0.0}, {"pair": "Gd–Gd", "distance_Å": 6.77, "neighbours": 2, "spins": "parallel", "J_meV": -1.1}, {"pair": "Gd–Gd", "distance_Å": 6.77, "neighbours": 4, "spins": "opposed", "J_meV": -0.6}, {"pair": "Gd–Gd", "distance_Å": 6.89, "neighbours": 2, "spins": "parallel", "J_meV": -0.6}, {"pair": "Gd–Gd", "distance_Å": 6.89, "neighbours": 4, "spins": "opposed", "J_meV": 0.3}, {"pair": "Gd–Gd", "distance_Å": 8.96, "neighbours": 4, "spins": "half opposed", "J_meV": 1.7}, {"pair": "Gd–Gd", "distance_Å": 8.96, "neighbours": 8, "spins": "25% opposed", "J_meV": 0.7}, {"pair": "Gd–Gd", "distance_Å": 12.28, "neighbours": 4, "spins": "half opposed", "J_meV": -0.8}, {"pair": "Gd–Gd", "distance_Å": 12.28, "neighbours": 8, "spins": "75% opposed", "J_meV": -0.3}]}, "ground_state": {"method": "r²SCAN", "program": "dft", "energy_above_hull_meV_per_atom": 111, "magnetic_order": "antiferromagnetic"}, "notes_on_the_results": {"notes": ["An oxide or a halide without a gap is often a false metal, whose couplings can be far from the real crystal's.", "In this calculation it is a metal.", "All of one atom's couplings add up to: Gd +13.7 meV. In such a sum each counts as positive where it favours this order. The model fades them out between 7 and 14 Å, and each sum is of the faded ones, though the chief couplings are given whole. Pairs that the crystal's symmetry relates have different couplings in this order, which no Heisenberg model on a rigid lattice would give. One cause may be that the order strains the cell, so that the pairs' lengths differ from those listed by up to 0.04 Å. The couplings are therefore averaged, and then add up to: Gd +8.32 meV. In the model, parallel spins lie 22 meV per spin above this order, with the structure held.", "Cooled in UppASD, the model ends in a spiral or canted state, 3.5 meV per spin below this order. That gain is 45.8% of the cooled state's energy. In that state the Gd–Gd pairs at 3.39 Å that are opposed in this order have a mean cosine of −0.22, and the Gd–Gd pairs at 5.87 Å that are parallel in this order have a mean cosine of −0.53. That is for the averaged couplings. With those that were calculated, a small turn lowers this order's energy markedly, so a canted state or another order may lie lower.", "In a classical Monte Carlo (UppASD) the cooled state orders at 24 K, against 59 K in mean field. Since that state isn't the collinear order that was calculated, neither of its temperatures is given as a value. Couplings from small turns may not hold so far from the calculated order, so they suggest only that turning some spins would lower it.", "The remaining notes are on the crystal's structure and ground state.", "In its magnetic order, a distortion strains the crystal by up to 0.3% and shifts atoms by up to 0.01 Å, which is averaged out in the structure that is given."]}, "run_times": {"this_property": ["r²SCAN single point (16 atoms, 60 k-points, spin-polarised, light settings): 19 s on 4 vCPUs (AMD EPYC).", "r²SCAN single point with exchange couplings (16 atoms, 400 k-points, spin-polarised): 49 min on 16 vCPUs (AMD EPYC).", "UppASD, classical Heisenberg Monte Carlo temperature scan with the model's ground state (4 spins and 404 couplings per cell, supercells of some thousands of spins): 54 s on 16 vCPUs (AMD EPYC).", "Together these used 13 vCPU-hours."]}}